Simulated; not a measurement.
{"formula": "Cs2CeCo2O6", "space_group": "R-3m", "property": "Bader charges", "method": {"name": "r²SCAN+U (U = 1 eV on Ce and 2.3 eV on Co), with Bader's analysis of the density", "program": "our DFT code", "known_error": "In our tests on over 100 crystals, our DFT code's and VASP's mean charges of an element differed by 0.01 e in the median, and by about 0.3 e at most, in perchlorates, where our DFT code's match a calculation with all the electrons."}, "notes": ["A Bader charge is not an oxidation state: in a salt it's usually smaller, and in an alloy it also counts how the atoms share the space.", "Our own script averages the atoms' charges, and gives any maximum of the density on a bond between two like atoms of a non-metal or metalloid to those atoms.", "The remaining notes are on the crystal's structure and ground state.", "In our tests on oxides, the gap in r²SCAN with a U missed measured ones by 0.5 eV on average, and was about as often too wide as too narrow.", "r²SCAN+U can choose the wrong magnetic order, or give one to a crystal that really has none."], "values": {"mean_charges_e": {"Cs": 0.86, "Ce": 2.44, "Co": 1.47, "O": -1.18}, "mean_basin_volumes_Å3": {"Cs": 32.7, "Ce": 16.0, "Co": 13.4, "O": 17.1}}, "structure": {"cell": {"a": 6.178, "c": 19.101}, "sites": [["Cs", "6c", 0, 0, 0.2118], ["Ce", "3a", 0, 0, 0], ["Co", "6c", 0, 0, 0.4049], ["O", "18h", 0.1649, 0.8351, 0.5956]], "relaxed_in": "r²SCAN+U (U = 1 eV on Ce and 2.3 eV on Co)", "starting_structure": "a calculated one from the Alexandria database"}, "ground_state": {"method": "r²SCAN+U", "program": "our DFT code", "energy_above_hull_meV_per_atom": 94, "magnetic_order": "antiferromagnetic"}, "run_times": {"this_property": ["Our DFT code, r²SCAN+U single point with Bader charges (22 atoms, 100 k-points, spin-polarised): 28 s on 16 vCPUs (AMD EPYC)."]}}